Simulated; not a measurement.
{"subject": "a clean grain boundary", "material": "Al (fcc)", "boundary": "Σ11 (332)[1-10] symmetric tilt boundary", "method": "Plane-wave PAW DFT in our DFT code, at 0 K, without vibrations or spin–orbit coupling. The cell is a periodic bicrystal of 68 atoms, with two equivalent boundaries about 15 Å apart. r²SCAN relaxed its atoms (to 0.01 eV/Å, from a shaken start in place of the program's test for saddles) and its third vector, with the other two held at r²SCAN's bulk lattice. The boundary's energy is the bicrystal's excess over the perfect crystal, on the same k-points in the plane. The work of separation is the energy to part one boundary into two faces in the same repeat, so it has no plastic work and no larger reconstruction. The faces are as the cut leaves them, and may keep part of the boundary. r²SCAN relaxed the faces on a coarser mesh, and their energy is on the bicrystal's. The values in PBEsol and RPBE are single points on r²SCAN's structures, scaled evenly to each method's own bulk volume. The bicrystal's mesh has 96 k-points, a Gaussian smearing of 0.15 eV is extrapolated to none, and the smooth cutoff's middle is 450 eV in r²SCAN, 450 eV in PBEsol and 450 eV in RPBE. The search for lower electronic states was on for these energies.", "search": "Potentials only proposed the structures. 1,744 trials, many with annealing, varied the grains' slide and the boundary's number of atoms, in repeats of up to 3 coincidence cells. Most ran on the learned potential NEP89, and the learned potential PET-MAD ranked the best. The first two searches, which were independent, ended on the same energy. r²SCAN relaxed 4 candidates, and this is the lowest that ended soundly, or the simplest within 0.003 J/m² plus 0.7% of it. The cut is the weakest that the potential found among 40 flat and wavy ones.", "lab_check": "This sort missed its lab check, of clean boundaries in metals. The median of three of our higher-energy boundaries stood for a polycrystal. The energies were measured hot, and ours are at 0 K. Works of separation are unchecked.", "our_tests": "These are of samples from all our crystals. Of 62 boundaries searched again, about three times as long and from other seeds, 4 fell by 3 to 5% in energy and no other by over 1%. In 30, grains 1.7 times as thick changed the energy by 1.3% on average (at most 6.5%), and the excess volume by 0.03 Å (10% of its mean). Relaxing 13 again, with no symmetry and the program's own tolerances and test for saddles, left 12 within 0.5%, while one grain of the other transformed. On six, VASP's r²SCAN was within 3% of our DFT code's in the work of separation, and in the energy within 4%, or 0.003 J/m² for a twin of 0.02.", "geometry": {"relation": "The upper grain is the lower one turned by 180° about the boundary's normal.", "disorientation_deg": 50.5, "lower_grain's_directions": {"x": "[1-10]", "y": "[11-3]"}, "r²SCAN_lattice_constants_A": [3.995, 3.995, 3.995], "in_series": ["symmetric tilt about [1-10], at 129.5° (the tilt angle, which is 0° on (001))", "the misorientation of the (113) twin, on other planes through [1-10], at 90.0° (the plane's inclination to (113))"]}, "boundary_energy_J_m2": {"r²SCAN": 0.542, "PBEsol": 0.469, "RPBE": 0.412}, "work_of_separation_J_m2": {"r²SCAN": 1.48, "PBEsol": 1.64, "RPBE": 1.22}, "agreement": "The methods agree on the sign of the boundary's energy, and span 24% of r²SCAN's value. The methods agree on the sign of the work of separation, and span 28% of r²SCAN's value.", "r²SCAN_form": {"about": "A bond joins atoms within 3.41 Å. An atom is disturbed if its nearest shells, of twelve or more atoms, lie, as a root mean square, over a tenth of the shortest bond from their places in either grain. A hole's radius is the distance from its middle to the nearest nucleus. Counts are for one boundary.", "excess_volume_A3_per_A2": 0.36, "repeat_in_coincidence_cells": 1, "repeat's_area_A2": 37.4, "the_boundary's_plane_is": "a glide plane", "disturbed_atoms_per_nm2": 32.1, "net_bonds_missing_per_nm2": 16.0, "bonds_cut_in_separation_per_nm2": 32.1, "shortest_distances_A": {"bicrystal": {"Al–Al": 2.66}, "bulk": {"Al–Al": 2.82}}, "roomiest_hole's_radius_A": {"bicrystal": 2.29, "bulk": 2.0}}, "r²SCAN_sites": {"about": "The 7 most disturbed of the boundary's unlike sites, and then the bulk's.", "columns": ["element", "height_over_the_boundary_A", "in_each_repeat", "bonds", "shortest_bond_A", "mean_bond_A", "voronoi_volume_A3"], "rows": [["Al", 1.85, 2, 11, 2.81, 2.89, 18.0], ["Al", 1.69, 2, 12, 2.75, 2.83, 16.0], ["Al", 0.59, 2, 10, 2.66, 2.75, 16.3], ["Al", 1.27, 2, 10, 2.66, 2.81, 17.5], ["Al", 2.56, 2, 11, 2.72, 2.81, 16.6], ["Al", 0.63, 2, 12, 2.78, 2.88, 17.0], ["Al", 2.96, 2, 12, 2.69, 2.84, 16.2], ["Al", "bulk", null, 12, 2.82, 2.82, 15.9]]}, "r²SCAN_other_forms": [{"repeat_in_coincidence_cells": 1, "boundary_energy_J_m2": 0.606, "excess_volume_A3_per_A2": 0.38}], "r²SCAN_structure": {"about": "The relaxed bicrystal, in Cartesian Å. One boundary lies at z = 14.84, and the other at about 0.", "cell": [[2.825, 0.0, 0.0], [0.0, 13.249, 0.0], [0.0, 0.0, 29.687]], "atoms": ["Al 0.71 9.90 0.59", "Al 2.12 12.33 0.63", "Al 0.71 1.39 1.27", "Al 2.12 3.90 1.69", "Al 0.71 6.35 1.85", "Al 2.12 8.67 2.56", "Al 0.71 11.18 2.96", "Al 2.12 0.28 3.39", "Al 0.71 2.70 3.81", "Al 2.12 5.14 4.16", "Al 0.71 7.49 4.64", "Al 2.12 9.93 5.07", "Al 0.71 12.34 5.53", "Al 2.12 1.51 5.93", "Al 0.71 3.92 6.34", "Al 2.12 6.31 6.77", "Al 0.71 8.73 7.19", "Al 2.12 11.14 7.65", "Al 0.71 0.31 8.07", "Al 2.12 2.70 8.51", "Al 0.71 5.12 8.91", "Al 2.12 7.53 9.31", "Al 0.71 9.94 9.77", "Al 2.12 12.38 10.20", "Al 0.71 1.49 10.68", "Al 2.12 3.93 11.04", "Al 0.71 6.34 11.46", "Al 2.12 8.69 11.88", "Al 0.71 11.20 12.28", "Al 2.12 0.27 12.99", "Al 0.71 2.73 13.16", "Al 2.12 5.23 13.57", "Al 0.71 7.55 14.21", "Al 2.12 9.97 14.25", "Al 2.12 3.35 15.44", "Al 0.71 0.92 15.48", "Al 2.12 11.86 16.12", "Al 0.71 9.35 16.53", "Al 2.12 6.90 16.70", "Al 0.71 4.58 17.41", "Al 2.12 2.07 17.81", "Al 0.71 12.97 18.23", "Al 2.12 10.55 18.65", "Al 0.71 8.11 19.00", "Al 2.12 5.76 19.49", "Al 0.71 3.32 19.91", "Al 2.12 0.91 20.38", "Al 0.71 11.74 20.77", "Al 2.12 9.33 21.18", "Al 0.71 6.93 21.61", "Al 2.12 4.52 22.03", "Al 0.71 2.11 22.50", "Al 2.12 12.94 22.92", "Al 0.71 10.55 23.35", "Al 2.12 8.13 23.76", "Al 0.71 5.71 24.15", "Al 2.12 3.31 24.62", "Al 0.71 0.87 25.04", "Al 2.12 11.76 25.53", "Al 0.71 9.32 25.88", "Al 2.12 6.90 26.30", "Al 0.71 4.56 26.72", "Al 2.12 2.04 27.12", "Al 0.71 12.97 27.83", "Al 2.12 10.52 28.00", "Al 0.71 8.01 28.41", "Al 2.12 5.70 29.05", "Al 0.71 3.28 29.09"]}, "run_times": ["search for the boundary's low forms, on the learned potential NEP89 (in LAMMPS) and the learned potential PET-MAD, 2 runs: 400 to 420 s each on 16 vCPUs (Intel Xeon).", "r²SCAN relaxation of the bulk, in our DFT code (1 atoms): 8 s on 16 vCPUs (AMD EPYC).", "r²SCAN relaxation of one form of the boundary, with single points of it and of the perfect crystal, in our DFT code, 4 runs (62 to 68 atoms): 50 to 177 s each on 16 vCPUs (AMD EPYC).", "search for the boundary's lowest vacancy and self-interstitial, on the search's potentials (204 atoms): 228 s on 16 vCPUs (AMD EPYC).", "r²SCAN relaxation of the boundary's supercell, in our DFT code, 4 runs (202 to 206 atoms): 22 to 51 s each on 16 vCPUs (AMD EPYC).", "search for the weakest cut, on the learned potential PET-MAD (68 atoms): 93 s on 16 vCPUs (AMD EPYC).", "r²SCAN relaxation and single point of the cleaved cell, in our DFT code (68 atoms): 97 s on 16 vCPUs (AMD EPYC).", "r²SCAN single points of the bicrystal and the perfect crystal, in our DFT code, 2 runs (35 to 62 atoms): 128 to 299 s each on 16 vCPUs (AMD EPYC).", "PBEsol relaxation of the bulk, in our DFT code (1 atoms): 8 s on 16 vCPUs (AMD EPYC).", "PBEsol single points of the bicrystal and the perfect crystal, in our DFT code (35 atoms): 73 s on 16 vCPUs (AMD EPYC).", "PBEsol single point of the cleaved cell, in our DFT code (68 atoms): 48 s on 16 vCPUs (AMD EPYC).", "RPBE relaxation of the bulk, in our DFT code (1 atoms): 9 s on 16 vCPUs (AMD EPYC).", "RPBE single points of the bicrystal and the perfect crystal, in our DFT code (35 atoms): 247 s on 16 vCPUs (Intel Xeon).", "RPBE single point of the cleaved cell, in our DFT code (68 atoms): 57 s on 16 vCPUs (AMD EPYC)."]}